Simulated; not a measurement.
{"formula": "AgPb2IrO6", "space_group": "R3", "property": "band gap", "method": {"name": "HSE06, without phonons or spin–orbit coupling", "program": "dft", "known_error": "In our one test on a magnet of a 4d or 5d metal HSE06's gap was about 2 eV wider than the measured one, and in 44 magnetic insulators of 3d metals it missed by 0.7 eV on average."}, "notes": ["Whether the gap is direct is judged in the zone of the magnetic cell, which is twice as large as the crystal's primitive cell and folds its bands.", "Spin–orbit coupling, which is left out, may narrow or close this gap.", "In our tests on 186 insulators with lead, it took 0.3 eV off the gap in the median, and up to 1.4.", "HSE06 with spin–orbit coupling isn't set up here for magnets.", "An atomic sphere holds only a third to three quarters of a 4d or 5d ion's spin.", "The remaining notes are on the crystal's structure and ground state.", "Without a U, r²SCAN can turn an insulating oxide or halide with moments into a metal.", "The magnetic orders were compared without spin–orbit coupling, which is strong on Ir, and can change which is lowest.", "r²SCAN can give a metal moments that are too large, or that the real one lacks, and can choose the wrong order."], "caution": "Some of these results are doubtful; see the notes after them.", "structure": {"cell": {"a": 5.741, "c": 14.878}, "sites": [["Ag", "3a", 0, 0, 0], ["Pb", "3a", 0, 0, 0.2214], ["Pb", "3a", 0, 0, 0.7417], ["Ir", "3a", 0, 0, 0.526], ["O", "9b", 0.0077, 0.7359, 0.6074], ["O", "9b", 0.0753, 0.3574, 0.1238]], "relaxed_in": "r²SCAN", "starting_structure": "a calculated one from the Alexandria database"}, "values": {"band_gap_eV": 0.38, "gap_type": "indirect", "least_direct_gap_eV": 0.47, "band_gap_with_spin_orbit_eV": null, "sizes_of_the_largest_moments_within_atomic_spheres_μB": {"Ir": 0.83, "O": 0.14}}, "ground_state": {"method": "r²SCAN", "program": "dft", "energy_above_hull_meV_per_atom": 67, "band_gap_eV": 0.0, "band_gap_with_spin_orbit_eV": 0.0, "magnetic_order": "antiferromagnetic"}, "notes_on_the_results": {"notes": ["HSE06 can hold up moments and open a false gap in a compound of a 4d or 5d metal that is really a metal, as many ruthenates and molybdates are.", "The remaining notes are on the crystal's structure and ground state.", "Against the structure on which the magnetic orders were first compared, the lowest one's relaxation strains the crystal by up to 1.3%.", "Spin–orbit coupling takes the ground state's density of states at the Fermi level from 0.22 to 0.44 per eV per atom.", "Spin–orbit coupling takes the ground state's largest spin moment from 0.57 to 0.32 μB."]}, "run_times": {"this_property": ["HSE06 single point with band energies, 4 runs (20 atoms, 64 k-points, spin-polarised): from 2.4 min (bands at 19 k-points) to 8.7 min (bands at 18 k-points) on 16 vCPUs, summing to 18 min.", "HSE06 single point with band energies (20 atoms, 64 k-points, bands at 6 k-points, spin-polarised): 2.7 min on 32 vCPUs (Intel Xeon).", "PBEsol+U single point, 4 runs (20 atoms, 16 k-points, spin-polarised): 12 to 25 s each on 4 vCPUs (Intel Xeon), summing to 75 s.", "PBEsol+U search for the lowest filling of the orbitals (20 atoms, 16 k-points, spin-polarised, light settings): 2.0 min on 4 vCPUs (Intel Xeon).", "Together these used 6.6 vCPU-hours."]}}